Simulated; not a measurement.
{"material": "LaScO₃/KTa₀.₇₅Nb₀.₂₅O₃ on LaScO₃(001)", "family": "junctions of perovskite oxides", "design": {"substrate": "LaScO3", "face": "001", "first": "LaScO3", "second": "KTa0.75Nb0.25O3"}, "junction": "LaScO₃/KTa₀.₇₅Nb₀.₂₅O₃ on LaScO₃(001)", "structure": "perovskite", "substrate": "LaScO₃", "face": "(001)", "method": {"program": "dft", "version": "0.2.0 for most permittivities and relaxations of superlattices", "settings": "PAW at 520 eV. Each layer is relaxed in r²SCAN as a strained bulk crystal. Its band edges are those of a dielectric-dependent hybrid, which is PBE0 with its share of exact exchange set once to the inverse of the layer's electronic permittivity in r²SCAN. r²SCAN adds the shifts from a finer k-mesh and from spin–orbit coupling. The potentials at the atoms of an r²SCAN superlattice line up the two layers, whose middles are held while the interfaces relax, and the barriers are the mean of its two interfaces'."}, "check_against_measurements": {"summary": "The barrier for holes was compared with five measured junctions (Schafranek et al., 2011; Treske et al., 2015; Baniecki et al., 2017; Kim et al., 2019; Hoffmann et al., 2026), which are too few for a verdict. Two of the five are photoemission values that their authors think 0.3 and 0.4 eV too small, and two more junctions were left out since laboratories disagree. Its mean error was 0.58 eV in a value, more than the measured values' mean size of 0.34 eV, and 0.43 eV in a change between two junctions, which beats predicting no change (0.73 eV) only through one of the five. Two barriers calculated as 1.1 eV were measured as 0.16 and 0.30 eV, and one calculated as −0.54 eV as 0.15 eV. HSE06, which hadn't been chosen beforehand, did better on the same five, with 0.37 eV in a value and 0.16 eV in a change. The barrier for electrons did worse than predicting no change, with a mean error of 1.2 eV on six junctions, whose values were derived from valence offsets and gaps, or from tunnelling fits that their authors call underestimates (Kim et al., 2017 and 2019; Cho et al., 2021). Alloys and the gaps are unchecked.", "properties": {"barrier for holes": {"bar": "missed, with too few cases, an error in a change of 0.43 eV, against a bar of 0.35 and 0.73 for predicting no change, and an error in a value of 0.58 eV, against a bar of 0.17", "least_change_taken_as_resolved": "0.75 eV"}}, "failed": {"barrier for electrons": "an error in a change of 0.83 eV, against a bar of 0.13 and 0.27 for predicting no change"}}, "warnings": "An alloy is one small ordered cell, the interfaces are undoped, and the atoms don't vibrate. Whether a layer could be grown, or would relax its strain, separate or take another structure, is untested. Each bulk layer keeps a centre of inversion, so a ferroelectric is calculated unpolarised. The superlattice's free planes can polarise. In five junctions with a titanate, barring their moves in the plane changed the r²SCAN line-up by up to 0.05 eV. Relaxed in the DFT code's r²SCAN, eleven alloys' lattice constants lay from 0.1% below to 0.8% above the interpolated ones, so an alloy's strains can be out by that much. Two B cations in equal amounts are in rock-salt order, whose gap may be far from a random alloy's. The layers share an AO plane at one interface and a BO₂ plane at the other, and the barriers are the mean of the two. Those planes leave no charge even where the cations' valences differ, so any electron gas is left out.", "definitions": "The barrier for electrons is the second layer's conduction edge less the first's, and that for holes is the first's valence edge less the second's. Of the four methods, the last is the result, and the only one that the check against measurements speaks of. The substrate only sets the lattice in the plane. Strain is positive under tension, against a lattice that in an alloy is interpolated linearly between calculated ones.", "barriers_from_the_first_layer_into_the_second_eV": {"r²SCAN": {"electrons": -2.218, "holes": -0.029}, "HSE06": {"electrons": -2.634, "holes": -0.038}, "dielectric-dependent hybrid": {"electrons": -2.637, "holes": -0.165}, "that hybrid with spin–orbit coupling": {"electrons": -2.692, "holes": -0.152}}, "calculated_alignment": "straddling (type I)", "layers": [{"material": "LaScO₃", "is_an_ordered_model_of_an_alloy": false, "strains_along_the_cell_vectors_in_the_plane_percent": [0.0, 0.0], "principal_strains_in_the_plane_percent": [0.0, 0.0], "strain_along_the_growth_percent": -0.12, "mean_bonds_A": {"Sc–O": 2.104}, "mean_B_O_B_angles_degrees": {"in the plane": 149.3, "across the plane": 147.5}, "electronic_permittivity_r2scan": 4.64, "share_of_exact_exchange": 0.216, "orbitals_of_the_edges_r2scan": {"valence": {"O 2p": 0.96, "La 5p": 0.011, "La 5d": 0.019, "La 4f": 0.006}, "conduction": {"O 2p": 0.022, "Sc 3d": 0.63, "La 5d": 0.099, "La 4f": 0.249}}, "gap_eV": {"r²SCAN": 4.437, "HSE06": 5.776, "dielectric-dependent hybrid": 6.172, "that hybrid with spin–orbit coupling": 6.168}, "structure_before_relaxing_A": {"symbols": ["O", "O", "O", "O", "O", "O", "O", "O", "O", "O", "O", "O", "Sc", "Sc", "Sc", "Sc", "La", "La", "La", "La"], "cell": [[5.733, 0.0, 0.0], [0.0, 5.733, 0.0], [0.0, 0.0, 8.107]], "positions": [[1.289925, 1.576575, -0.202692], [4.156425, 1.289925, 0.202692], [1.576575, 4.443075, -0.202692], [4.443075, 4.156425, 0.202692], [0.286626, 0.0, 2.02675], [2.579874, 2.8665, 2.02675], [1.289925, 1.576575, 4.256192], [4.156425, 1.289925, 3.850808], [1.576575, 4.443075, 4.256192], [4.443075, 4.156425, 3.850808], [-0.286626, 0.0, 6.08025], [3.153126, 2.8665, 6.08025], [0.0, 0.0, 0.0], [2.8665, 2.8665, 0.0], [0.0, 0.0, 4.0535], [2.8665, 2.8665, 4.0535], [2.8665, 0.0, 2.02675], [0.0, 2.8665, 2.02675], [2.8665, 0.0, 6.08025], [0.0, 2.8665, 6.08025]]}, "structure_after_relaxing_A": {"symbols": ["O", "O", "O", "O", "O", "O", "O", "O", "O", "O", "O", "O", "Sc", "Sc", "Sc", "Sc", "La", "La", "La", "La"], "cell": [[5.733, 0.0, 0.0], [0.0, 5.733, 0.0], [0.0, 0.0, 8.097501]], "positions": [[1.182107, 1.69116, 7.6738], [4.048607, 1.17534, 0.423701], [1.684393, 4.55766, 7.6738], [4.550893, 4.04184, 0.423701], [0.56364, 0.175148, 2.024375], [2.30286, 3.041648, 2.024375], [1.182107, 1.69116, 4.472452], [4.048607, 1.17534, 3.625049], [1.684393, 4.55766, 4.472452], [4.550893, 4.04184, 3.625049], [5.16936, -0.175148, 6.073126], [3.43014, 2.691352, 6.073126], [0.0, 0.0, -0.0], [2.8665, 2.8665, -0.0], [0.0, 0.0, 4.048751], [2.8665, 2.8665, 4.048751], [2.921745, -0.229547, 2.024375], [-0.055245, 2.636953, 2.024375], [2.811255, 0.229547, 6.073126], [0.055245, 3.096047, 6.073126]]}}, {"material": "KTa₀.₇₅Nb₀.₂₅O₃", "is_an_ordered_model_of_an_alloy": true, "strains_along_the_cell_vectors_in_the_plane_percent": [1.56, 1.56], "principal_strains_in_the_plane_percent": [1.56, 1.56], "strain_along_the_growth_percent": -0.54, "mean_bonds_A": {"Ta–O": 2.012, "Nb–O": 2.015}, "mean_B_O_B_angles_degrees": {"in the plane": 180.0, "across the plane": 180.0}, "electronic_permittivity_r2scan": 5.16, "share_of_exact_exchange": 0.194, "orbitals_of_the_edges_r2scan": {"valence": {"O 2p": 1.0}, "conduction": {"O 2p": 0.005, "Ta 5d": 0.433, "Nb 4d": 0.561}}, "gap_eV": {"r²SCAN": 2.19, "HSE06": 3.104, "dielectric-dependent hybrid": 3.37, "that hybrid with spin–orbit coupling": 3.325}, "structure_before_relaxing_A": {"symbols": ["O", "O", "O", "O", "O", "O", "O", "O", "O", "O", "O", "O", "Ta", "Ta", "Ta", "Nb", "K", "K", "K", "K"], "cell": [[5.733, 0.0, 0.0], [0.0, 5.733, 0.0], [0.0, 0.0, 7.909251]], "positions": [[1.289925, 1.576575, -0.197737], [4.156425, 1.289925, 0.197737], [1.576575, 4.443075, -0.197737], [4.443075, 4.156425, 0.197737], [0.286642, 0.0, 1.977313], [2.579858, 2.8665, 1.977313], [1.289925, 1.576575, 4.152362], [4.156425, 1.289925, 3.756888], [1.576575, 4.443075, 4.152362], [4.443075, 4.156425, 3.756888], [-0.286642, 0.0, 5.931938], [3.153142, 2.8665, 5.931938], [0.0, 0.0, 0.0], [2.8665, 2.8665, 0.0], [0.0, 0.0, 3.954625], [2.8665, 2.8665, 3.954625], [2.8665, 0.0, 1.977313], [0.0, 2.8665, 1.977313], [2.8665, 0.0, 5.931938], [0.0, 2.8665, 5.931938]]}, "structure_after_relaxing_A": {"symbols": ["O", "O", "O", "O", "O", "O", "O", "O", "O", "O", "O", "O", "Ta", "Ta", "Ta", "Nb", "K", "K", "K", "K"], "cell": [[5.733, 0.0, 0.0], [0.0, 5.733, 0.0], [1.2e-05, 1.4e-05, 7.939834]], "positions": [[1.433684, 1.433662, 7.939812], [4.299342, 1.433663, 2.1e-05], [1.43367, 4.299351, 7.939812], [4.299328, 4.299352, 2.2e-05], [2e-06, -1.5e-05, 1.983714], [2.8665, 2.866486, 1.985052], [1.430748, 1.430739, 3.969937], [4.302283, 1.430756, 3.969904], [1.430729, 4.302257, 3.96993], [4.302264, 4.302275, 3.969897], [5.73301, 2.9e-05, 5.956119], [2.866512, 2.866528, 5.954781], [-0.0, 0.0, -0.0], [2.8665, 2.8665, -0.0], [6e-06, 7e-06, 3.969917], [2.866506, 2.866507, 3.969917], [2.866493, -9e-06, 1.988622], [1.1e-05, 2.866491, 1.988611], [2.866519, 2.3e-05, 5.951212], [1e-06, 2.866523, 5.951222]]}}], "superlattice": {"thicknesses_A": {"KTa₀.₇₅Nb₀.₂₅O₃": 21.8, "LaScO₃": 26.3}, "atoms_held": [1, 3, 6, 8, 11, 14, 17, 20, 23, 26, 29, 31, 34, 36, 39, 42, 45, 48, 51, 53, 56, 59, 63, 66, 70, 73, 76, 79, 82, 85, 89, 92, 95, 98, 102, 105, 108, 111, 115, 118], "structure_before_relaxing_A": {"symbols": ["O", "O", "O", "O", "O", "O", "O", "O", "O", "O", "O", "O", "O", "O", "O", "O", "O", "O", "O", "O", "O", "O", "O", "O", "O", "O", "O", "O", "O", "O", "O", "O", "O", "Ta", "Ta", "Ta", "Ta", "Ta", "Ta", "Ta", "Ta", "Nb", "Nb", "Nb", "K", "K", "K", "K", "K", "K", "K", "K", "K", "K", "K", "O", "O", "O", "O", "O", "O", "O", "O", "O", "O", "O", "O", "O", "O", "O", "O", "O", "O", "O", "O", "O", "O", "O", "O", "O", "O", "O", "O", "O", "O", "O", "O", "O", "O", "O", "O", "O", "O", "O", "Sc", "Sc", "Sc", "Sc", "Sc", "Sc", "Sc", "Sc", "Sc", "Sc", "Sc", "Sc", "Sc", "La", "La", "La", "La", "La", "La", "La", "La", "La", "La", "La", "La", "La"], "cell": [[5.733, 0.0, 0.0], [0.0, 5.733, 0.0], [3.3e-05, 3.8e-05, 48.151422]], "positions": [[1.433705, 1.433687, 48.1514], [1.433684, 1.433662, 7.939812], [1.433696, 1.433676, 15.879646], [4.299354, 1.433677, 7.939855], [4.299366, 1.433691, 15.879689], [1.433691, 4.299376, 48.1514], [1.43367, 4.299351, 7.939812], [1.433682, 4.299365, 15.879646], [4.29934, 4.299366, 7.939856], [4.299352, 4.29938, 15.87969], [2e-06, 5.732985, 1.983714], [1.4e-05, 5.732999, 9.923548], [2.6e-05, 5.733013, 17.863382], [2.8665, 2.866486, 1.985052], [2.866512, 2.8665, 9.924886], [2.866524, 2.866514, 17.86472], [1.430748, 1.430739, 3.969937], [1.43076, 1.430753, 11.909771], [1.430772, 1.430767, 19.849605], [4.302283, 1.430756, 3.969904], [4.302295, 1.43077, 11.909738], [4.302307, 1.430784, 19.849572], [1.430729, 4.302257, 3.96993], [1.430741, 4.302271, 11.909764], [1.430753, 4.302285, 19.849598], [4.302264, 4.302275, 3.969897], [4.302276, 4.302289, 11.909731], [4.302288, 4.302303, 19.849565], [1e-05, 2.9e-05, 5.956119], [2.2e-05, 4.3e-05, 13.895953], [2.866512, 2.866528, 5.954781], [2.866524, 2.866542, 13.894615], [2.866536, 2.866556, 21.834449], [-0.0, 0.0, 0.0], [1.2e-05, 1.4e-05, 7.939834], [2.4e-05, 2.8e-05, 15.879668], [2.866512, 2.866514, 7.939834], [2.866524, 2.866528, 15.879668], [6e-06, 7e-06, 3.969917], [1.8e-05, 2.1e-05, 11.909751], [3e-05, 3.5e-05, 19.849585], [2.866506, 2.866507, 3.969917], [2.866518, 2.866521, 11.909751], [2.86653, 2.866535, 19.849585], [2.866493, 5.732991, 1.988622], [2.866505, 5.733005, 9.928456], [2.866517, 1.9e-05, 17.86829], [1.1e-05, 2.866491, 1.988611], [2.3e-05, 2.866505, 9.928445], [3.5e-05, 2.866519, 17.868279], [2.866519, 2.3e-05, 5.951212], [2.866531, 3.7e-05, 13.891046], [5.733001, 2.866523, 5.951222], [1.3e-05, 2.866537, 13.891056], [2.5e-05, 2.866551, 21.83089], [1.18214, 1.691198, 23.435218], [1.18214, 1.691198, 31.532719], [1.18214, 1.691198, 39.63022], [4.04864, 1.175378, 24.28262], [4.04864, 1.175378, 32.380121], [4.04864, 1.175378, 40.477622], [4.048607, 1.17534, 0.423701], [1.684426, 4.557698, 23.435218], [1.684426, 4.557698, 31.532719], [1.684426, 4.557698, 39.63022], [4.550926, 4.041878, 24.28262], [4.550926, 4.041878, 32.380121], [4.550926, 4.041878, 40.477622], [4.550893, 4.04184, 0.423701], [0.563673, 0.175186, 25.883294], [0.563673, 0.175186, 33.980795], [0.563673, 0.175186, 42.078296], [2.302893, 3.041686, 25.883294], [2.302893, 3.041686, 33.980795], [2.302893, 3.041686, 42.078296], [1.18214, 1.691198, 28.331371], [1.18214, 1.691199, 36.428872], [1.18214, 1.691198, 44.526373], [4.04864, 1.175378, 27.483968], [4.04864, 1.175378, 35.581469], [4.04864, 1.175378, 43.67897], [1.684426, 4.557698, 28.331371], [1.684426, 4.557698, 36.428872], [1.684426, 4.557698, 44.526373], [4.550926, 4.041878, 27.483968], [4.550926, 4.041878, 35.581469], [4.550926, 4.041878, 43.67897], [5.169393, 5.55789, 21.834544], [5.169393, 5.55789, 29.932045], [5.169393, 5.55789, 38.029546], [5.169393, 5.55789, 46.127047], [3.430173, 2.691391, 29.932045], [3.430173, 2.691391, 38.029546], [3.430173, 2.691391, 46.127047], [3.3e-05, 3.8e-05, 23.858919], [3.3e-05, 3.8e-05, 31.95642], [3.3e-05, 3.8e-05, 40.053921], [2.866533, 2.866538, 23.858919], [2.866533, 2.866539, 31.95642], [2.866533, 2.866538, 40.053921], [2.8665, 2.8665, -0.0], [3.3e-05, 3.8e-05, 27.90767], [3.3e-05, 3.8e-05, 36.005171], [3.3e-05, 3.8e-05, 44.102672], [2.866533, 2.866538, 27.90767], [2.866533, 2.866538, 36.005171], [2.866533, 2.866538, 44.102672], [2.921778, 5.503491, 25.883294], [2.921778, 5.503492, 33.980795], [2.921778, 5.503492, 42.078296], [5.677788, 2.636992, 25.883294], [5.677788, 2.636992, 33.980795], [5.677788, 2.636992, 42.078296], [2.811288, 0.229585, 21.834544], [2.811288, 0.229585, 29.932045], [2.811288, 0.229585, 38.029546], [2.811288, 0.229585, 46.127047], [0.055278, 3.096085, 29.932045], [0.055278, 3.096086, 38.029546], [0.055278, 3.096086, 46.127047]]}, "structure_after_relaxing_A": {"symbols": ["O", "O", "O", "O", "O", "O", "O", "O", "O", "O", "O", "O", "O", "O", "O", "O", "O", "O", "O", "O", "O", "O", "O", "O", "O", "O", "O", "O", "O", "O", "O", "O", "O", "Ta", "Ta", "Ta", "Ta", "Ta", "Ta", "Ta", "Ta", "Nb", "Nb", "Nb", "K", "K", "K", "K", "K", "K", "K", "K", "K", "K", "K", "O", "O", "O", "O", "O", "O", "O", "O", "O", "O", "O", "O", "O", "O", "O", "O", "O", "O", "O", "O", "O", "O", "O", "O", "O", "O", "O", "O", "O", "O", "O", "O", "O", "O", "O", "O", "O", "O", "O", "Sc", "Sc", "Sc", "Sc", "Sc", "Sc", "Sc", "Sc", "Sc", "Sc", "Sc", "Sc", "Sc", "La", "La", "La", "La", "La", "La", "La", "La", "La", "La", "La", "La", "La"], "cell": [[5.733, 0.0, 0.0], [0.0, 5.733, 0.0], [3.3e-05, 3.8e-05, 48.151422]], "positions": [[1.324448, 1.447457, 47.723549], [1.433684, 1.433662, 7.939812], [1.41613, 1.413626, 15.859793], [4.299354, 1.433677, 7.939855], [4.310588, 1.413041, 15.897711], [1.434601, 4.418759, 47.718653], [1.43367, 4.299351, 7.939812], [1.439858, 4.278711, 15.859651], [4.29934, 4.299366, 7.939856], [4.279507, 4.277163, 15.899996], [0.122225, 5.736367, 1.938983], [1.4e-05, 5.732999, 9.923548], [0.058561, 5.700795, 17.85949], [2.740526, 2.871204, 2.055074], [2.866512, 2.8665, 9.924886], [2.785044, 2.832447, 17.859429], [1.404931, 1.408565, 4.009346], [1.43076, 1.430753, 11.909771], [1.44303, 1.367726, 20.009222], [4.294007, 1.439453, 3.933089], [4.302295, 1.43077, 11.909738], [4.292888, 1.406355, 19.742301], [1.403463, 4.326533, 4.01049], [1.430741, 4.302271, 11.909764], [1.478435, 4.334999, 19.991703], [4.292804, 4.299044, 3.933858], [4.302276, 4.302289, 11.909731], [4.275679, 4.309565, 19.748611], [-0.031225, 0.001351, 5.958646], [2.2e-05, 4.3e-05, 13.895953], [2.866097, 2.867238, 5.970344], [2.866524, 2.866542, 13.894615], [3.091351, 2.753756, 21.731073], [-0.051493, 0.026436, 0.014158], [1.2e-05, 1.4e-05, 7.939834], [0.001503, 0.11482, 15.876538], [2.866512, 2.866514, 7.939834], [2.856787, 2.981412, 15.875541], [0.143352, 0.001903, 4.003706], [1.8e-05, 2.1e-05, 11.909751], [-0.033339, 0.136799, 19.855551], [3.011752, 2.868873, 3.938402], [2.866518, 2.866521, 11.909751], [2.887395, 3.034915, 19.849638], [2.910013, 5.736519, 2.009145], [2.866505, 5.733005, 9.928456], [2.850563, 0.076891, 17.830555], [0.034198, 2.870889, 2.003158], [2.3e-05, 2.866505, 9.928445], [0.000978, 2.931275, 17.844559], [2.905246, 0.00114, 5.965774], [2.866531, 3.7e-05, 13.891046], [5.769947, 2.867247, 5.967751], [1.3e-05, 2.866537, 13.891056], [0.024689, 2.963723, 21.904041], [1.37215, 1.54826, 23.591825], [1.18214, 1.691198, 31.532719], [1.181372, 1.691169, 39.632849], [4.123749, 1.18579, 24.139457], [4.04864, 1.175378, 32.380121], [4.048846, 1.179785, 40.483573], [4.298365, 1.356724, 0.004799], [1.829398, 4.62066, 23.54211], [1.684426, 4.557698, 31.532719], [1.681838, 4.558615, 39.630958], [4.551938, 4.081116, 24.323949], [4.550926, 4.041878, 32.380121], [4.546597, 4.046572, 40.48656], [4.398896, 4.287964, -0.004333], [0.555195, 0.144763, 25.90247], [0.563673, 0.175186, 33.980795], [0.551174, 0.174552, 42.068589], [2.328811, 3.047159, 25.895176], [2.302893, 3.041686, 33.980795], [2.306118, 3.043816, 42.066661], [1.200341, 1.688935, 28.330302], [1.18214, 1.691199, 36.428872], [1.115388, 1.742739, 44.468681], [4.069822, 1.186468, 27.459559], [4.04864, 1.175378, 35.581469], [4.006273, 1.131196, 43.726253], [1.696544, 4.556035, 28.341828], [1.684426, 4.557698, 36.428872], [1.743298, 4.618221, 44.465729], [4.575691, 4.032048, 27.496339], [4.550926, 4.041878, 35.581469], [4.590939, 3.997601, 43.746271], [5.398882, 5.687143, 21.759497], [5.171157, 5.561625, 29.935395], [5.169393, 5.55789, 38.029546], [5.296572, 5.648109, 46.107936], [3.439205, 2.687631, 29.936275], [3.430173, 2.691391, 38.029546], [3.30738, 2.726981, 46.087539], [0.085185, -0.042417, 23.885821], [3.3e-05, 3.8e-05, 31.95642], [-0.005362, 0.00105, 40.045085], [2.865722, 2.878367, 23.901033], [2.866533, 2.866539, 31.95642], [2.867165, 2.867785, 40.046586], [2.873682, 2.908076, -0.004332], [0.009425, -0.002002, 27.909656], [3.3e-05, 3.8e-05, 36.005171], [0.022157, -0.012609, 44.077682], [2.886872, 2.875896, 27.91245], [2.866533, 2.866538, 36.005171], [2.833037, 2.857696, 44.087698], [2.942327, 5.529533, 25.846632], [2.921778, 5.503492, 33.980795], [2.912818, 5.499273, 42.076783], [5.701668, 2.637662, 25.869989], [5.677788, 2.636992, 33.980795], [5.677518, 2.63134, 42.080848], [2.861863, 0.253359, 22.00586], [2.813319, 0.231168, 29.930456], [2.811288, 0.229585, 38.029546], [2.853243, 0.171411, 46.121833], [0.063694, 3.096765, 29.921386], [0.055278, 3.096086, 38.029546], [-0.039818, 3.003766, 46.131624]]}}, "run_times": ["r²SCAN relaxation of a strained layer in the DFT code, 4 runs (20 atoms): 25 to 60 s each on 16 vCPUs (AMD EPYC, Intel Xeon).", "r²SCAN bands and permittivity of a strained layer in the DFT code, 2 runs (20 atoms): 37 to 61 s each on 16 vCPUs (AMD EPYC).", "r²SCAN, HSE06, dielectric-dependent hybrid and spin–orbit levels of a strained layer in the DFT code, 2 runs (20 atoms): 133 to 134 s each on 16 vCPUs (AMD EPYC, Intel Xeon).", "r²SCAN relaxation of the superlattice (120 atoms): 184 s on 16 vCPUs (AMD EPYC)."]}